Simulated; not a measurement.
{"what": "The least recoil energy that knocks O off a surface, as in sputtering and in the ion step of plasma atomic layer etching", "surface": "Si₀.₅Ge₀.₅(100)-(2×1), with one H on each dimer atom, then modified (added O: 8 in the cell, or 6.5 per nm²)", "kick": "It's given to the O atom, along the outward normal.", "series": "Other records change the material, its ending, the modifier, its coverage, the kicked atoms or the angle.", "method": "Born–Oppenheimer molecular dynamics in plane-wave PAW DFT, with r²SCAN in VASP, a cutoff of 400 eV and no dipole correction. It has a shifted 2×2 mesh, Gaussian smearing of 0.08 eV, whose free energy it follows, and the PAW files Ge, H, O and Si.", "search": "The kicked atoms are given one common velocity, and the rest start still, at 0 K. Velocity Verlet moves them on VASP's forces, with no thermostat and a time step that keeps each move under about 0.1 Å. As bonds stretch, the electrons are solved again from spin-polarised starts, and a lower state is taken. A trial near the threshold then goes back to about where that state became the lower. The energy that it still gains is added to the outward motion of the kicked atoms and their ligands. A trial ends once the leading atom has turned back, or has come clear, with whatever it carries, by 2.5 Å more than the covalent radii's sum and at least 4 Å, or by 0.8 Å less once it's over the whole slab and pulled by under 0.2 eV/Å. One that does neither in 1.6 ps or 700 steps, or that nears the slab's next image, counts as not leaving. One that is clear counts as leaving if it has energy to spare. That is its kinetic energy along the normal, less the binding that remains and the numerical drift of the total energy, of which a hot molecule, or one with atoms that weren't kicked, is charged only its rise's share. The binding comes from the slab and the fragment calculated apart, each neutral and as it stands. Kicks are tried until one that takes it off and one that doesn't lie within 6%. That assumes that a stronger kick never does less, which can fail where the atom runs into others or can take them with it. Where that seemed likely, a weaker kick was tried too.", "limits": "This is one site and one direction, and counts only the first flight. What leaves is taken to be neutral, and the electrons stay in their lowest state that was found. Their total spin is free to change, which a real flight may be too quick for, and would then cost more. There are no vibrations, which would spread the threshold, and no spin–orbit coupling, which would lower it for a heavy open-shell atom. It isn't the ion energy at which sputtering begins, since an ion passes on only part of its energy, and that has to be turned outwards.", "check_against_measurements": "Three thresholds in r²SCAN were checked against electron-beam damage. A threshold's largest part is the energy to free an atom, which was checked by 24 elements' cohesive energies, without zero-point or spin–orbit terms. In r²SCAN those are a mean of 0.36 eV (6%) off, and the differences between elements 0.51 eV (25%), of which 94% have the right sign. The three thresholds meet the marks that were set beforehand, and those differences miss theirs, of 20%. Neither check has a surface of this sort, so it's unchecked.", "slab": "Ge₂₈H₂₄O₈Si₂₈, over 122 Å². The slab was cut from the bulk crystal, with 7 atomic layers and an H-capped back. The lowest 2 layers and their H are held. Of the surface before its modification: The alloy is one random arrangement, with each layer half Ge and every dimer Si–Ge, whereas Ge gathers at a real face. The modified layer is the lowest, in r²SCAN+rVV10 in our DFT code, of those that learned potentials proposed after 5,701 trial structures. A plasma leaves a layer that is less ordered, and often thicker. Its lattice is r²SCAN+rVV10's, from our DFT code. Its free atoms were relaxed in r²SCAN in VASP, to a largest force of 0.03 eV/Å.", "threshold_in_r²SCAN": {"eV": 11.7, "between_eV": [11.39, 12.02], "found": "as the middle of those two kicks, to within 2.7%", "the_O_leaves_just_above_it_as": "O", "ratio_to_the_frozen_removal_energy": 1.29}, "the_kicked_atoms": {"about": "In r²SCAN, before the kick. Bonds are judged by distance, up to 1.25 times the covalent radii's sum, but none is counted between a compound's cations, and only one for an H on a non-metal. Bader's charges scatter by about 0.1 e between like atoms, and divide a bond between the host's own atoms unreliably.", "kicked_mass_Da": 16.0, "depth_of_the_O_under_the_highest_atom_Å": 1.21, "bonds_to_the_rest_Å": {"O–Si": [1.62, 1.63]}, "Bader_charges_e": {"the_kicked_O": -1.62, "mean_of_the_atoms_that_hold_it": {"Si": 2.83}}, "the_slab's_gap_on_these_k_points_eV": 1.89}, "frozen_removal_energy": {"about": "The energy to take the kicked atoms far away with every atom frozen, theirs and the slab's, as single points on the r²SCAN structure. The slab and the free atoms are each neutral, and each the lowest that a few starting spins led to. The other methods start from r²SCAN's electronic states, and only rVV10 has long-range dispersion. Nothing relaxes, so it's more than a desorption energy.", "eV": {"r²SCAN": 9.05, "r²SCAN+rVV10": 9.11, "PBEsol": 9.27, "RPBE": 8.36, "HSE06": 8.84}, "the_methods": "agree that it costs energy", "spread_eV": 0.91, "spread_%_of_r²SCAN's": 10.1, "moments_in_r²SCAN_μB": {"free O": 2, "the slab that is left": 0.0}}, "trials_in_r²SCAN": [{"kick_eV": 11.39, "outcome": "the O turned back", "after_fs": 62, "steps_calculated": 57, "highest_rise_Å": 2.59, "gained_by_changes_of_spin_state_eV": 0.07, "drift_of_the_total_energy_%_of_the_kick": 0.9}, {"kick_eV": 12.02, "outcome": "O leaves", "after_fs": 116, "steps_calculated": 99, "highest_rise_Å": 4.28, "kinetic_energy_along_the_normal_eV": 0.23, "binding_that_remains_eV": 0.07, "spare_eV": 0.12, "drift_of_the_total_energy_%_of_the_kick": 0.3}, {"kick_eV": 12.97, "outcome": "O leaves", "after_fs": 74, "steps_calculated": 70, "highest_rise_Å": 4.65, "kinetic_energy_along_the_normal_eV": 1.78, "binding_that_remains_eV": 0.08, "spare_eV": 1.65, "drift_of_the_total_energy_%_of_the_kick": 0.4}], "the_slowest_flight_that_left": {"about": "In r²SCAN, after the kick of 12.02 eV. The rise, the kinetic energy and the pull are along the normal, for the centre of mass of the kicked atoms with any ligands that hung on them, less any that have broken away. Their moment is that within the PAW spheres, which hold only part of it.", "columns": ["fs", "rise_Å", "kinetic_energy_eV", "the_cell's_potential_energy_eV", "pull_back_eV_per_Å", "moment_μB"], "rows": [[4.59, 0.54, 10.14, 1.86, 5.56, 0.0], [9.86, 1.07, 6.85, 4.83, 6.33, 0.0], [15.27, 1.51, 4.35, 6.86, 4.6, 0.48], [23.46, 2.02, 2.51, 8.39, 2.32, 1.05], [34.49, 2.54, 1.31, 8.92, 2.11, 1.13], [50.24, 3.04, 0.51, 9.77, 0.99, 1.24], [71.88, 3.5, 0.32, 9.21, 0.25, 1.42], [99.82, 4.0, 0.24, 9.98, 0.11, 1.54]], "hardest_pull_eV_per_Å": 6.41, "at_a_rise_of_Å": 0.89, "as_O_comes_clear": {"angle_from_the_normal_deg": 59, "kinetic_energy_of_its_sideways_motion_eV": 0.67, "kinetic_energy_of_the_slab_eV": 1.91, "largest_move_of_an_atom_of_the_slab_Å": 1.11}}, "least_energy_of_a_particle_that_could_give_the_kick": {"about": "By the kinematics of one elastic head-on collision, from the r²SCAN threshold. They hold only for one direct hit from behind the atom, as by an electron that has crossed a thin foil, and aren't thresholds for a plasma's ions.", "an_ion_eV": {"He": 18.3, "Ne": 11.9, "Ar": 14.3, "Kr": 21.7, "Xe": 30.2}, "an_electron_keV": 79.2}, "tests_of_the_method": {"The frozen removal energy in r²SCAN on a Γ-centred 3×3 mesh": {"eV": 9.05, "difference_eV": 0.0, "difference_%": 0.0}}, "structure": {"about": "In Å, with atoms counted from 0.", "cell": [[11.067, 0.0, 0.0], [0.0, 11.067, 0.0], [0.0, 0.0, 25.5]], "symbols": ["Si", "Si", "Ge", "Si", "Ge", "Si", "Ge", "Ge", "Ge", "Si", "Ge", "Si", "Si", "Si", "Ge", "Ge", "H", "H", "H", "H", "H", "H", "H", "H", "H", "H", "H", "H", "H", "H", "H", "H", "Si", "Ge", "Ge", "Si", "Ge", "Si", "Si", "Ge", "Si", "Ge", "Si", "Ge", "Si", "Ge", "Ge", "Si", "Ge", "Si", "Si", "Ge", "Si", "Ge", "Ge", "Si", "Ge", "Si", "Si", "Ge", "Ge", "Ge", "Si", "Si", "Si", "Ge", "Si", "Ge", "Si", "Ge", "Si", "Ge", "H", "H", "H", "H", "H", "H", "H", "O", "O", "O", "O", "O", "O", "H", "O", "O"], "positions": [[8.3, 5.533, 2.959], [0.0, 8.3, 2.959], [8.3, 0.0, 2.959], [0.0, 2.767, 2.959], [2.767, 5.533, 2.959], [5.533, 8.3, 2.959], [2.767, 0.0, 2.959], [5.533, 2.767, 2.959], [9.683, 4.15, 4.343], [1.383, 6.917, 4.343], [9.683, 9.683, 4.343], [1.383, 1.383, 4.343], [4.15, 4.15, 4.343], [6.917, 6.917, 4.343], [4.15, 9.683, 4.343], [6.917, 1.383, 4.343], [7.483, 4.721, 2.046], [9.133, 6.326, 2.044], [0.831, 9.102, 2.049], [10.237, 7.505, 2.044], [7.467, 10.225, 2.018], [9.121, 0.841, 2.006], [10.257, 1.954, 2.036], [0.807, 3.582, 2.037], [3.584, 6.371, 2.0], [1.93, 4.685, 2.029], [6.342, 9.119, 2.042], [4.724, 7.488, 2.036], [1.928, 10.234, 2.017], [3.598, 0.842, 2.015], [6.372, 3.599, 2.017], [4.704, 1.916, 2.021], [0.045, 5.548, 5.678], [2.742, 8.293, 5.763], [11.079, 0.037, 5.792], [2.777, 2.77, 5.641], [5.529, 5.528, 5.72], [8.249, 8.297, 5.685], [5.504, 11.057, 5.727], [8.359, 2.723, 5.835], [1.525, 4.233, 6.972], [4.133, 6.899, 7.221], [1.407, 9.709, 7.139], [4.074, 1.343, 7.09], [6.913, 4.151, 7.071], [9.667, 6.925, 7.013], [6.757, 9.558, 7.119], [9.525, 1.127, 7.272], [2.714, 5.48, 8.588], [5.492, 8.228, 8.633], [2.825, 10.936, 8.558], [5.509, 2.784, 8.406], [8.203, 5.605, 8.345], [11.022, 8.366, 8.44], [8.106, 10.876, 8.606], [-0.164, 2.9, 9.288], [4.228, 4.13, 9.961], [6.95, 6.865, 9.839], [4.073, 9.529, 9.967], [6.886, 1.499, 9.92], [9.397, 4.466, 10.007], [1.152, 6.837, 9.9], [9.614, 9.58, 9.936], [1.776, 1.539, 11.079], [5.982, 5.191, 11.118], [8.657, 7.831, 11.189], [5.426, 0.765, 11.591], [7.644, 3.427, 11.245], [10.39, 6.152, 11.28], [2.587, 8.164, 11.261], [0.389, 10.323, 12.321], [3.774, 2.508, 11.715], [8.151, 8.273, 12.576], [8.049, 3.047, 12.684], [10.788, 5.734, 12.649], [-0.438, 10.24, 13.528], [3.691, 3.214, 13.078], [3.387, 7.382, 12.324], [5.571, 5.649, 12.474], [1.969, 11.755, 9.701], [1.229, 0.651, 12.317], [0.674, 2.658, 10.655], [10.509, 10.461, 10.991], [0.705, 3.248, 7.979], [4.771, 10.374, 11.201], [6.097, 0.603, 12.904], [1.392, 9.069, 12.297], [10.192, 12.626, 8.732]], "held_atoms": [0, 1, 2, 3, 4, 5, 6, 7, 8, 9, 10, 11, 12, 13, 14, 15, 16, 17, 18, 19, 20, 21, 22, 23, 24, 25, 26, 27, 28, 29, 30, 31], "kicked_atoms": [80], "direction_of_the_kick": [0, 0, 1], "moves_of_over_0.2_Å_by_the_end_of_the_trial_at_12.02_eV": {"Ge 53": [-0.02, 0.17, 0.19], "Ge 54": [0.13, -0.03, 0.18], "Si 62": [0.09, 0.17, 0.32], "Ge 69": [-0.04, 0.16, 0.16], "Si 70": [0.4, 0.5, 0.05], "H 75": [0.81, 0.71, 0.28], "H 76": [-0.38, -0.17, 0.11], "O 80": [-1.42, -2.38, 4.28], "O 81": [-0.18, -0.23, 0.25], "O 82": [0.03, -0.25, 0.46], "O 83": [0.32, -0.03, 0.42], "O 86": [0.36, 0.45, 0.3]}}, "run_times": ["r²SCAN relaxation in VASP (88 atoms): 1,175 s on 32 vCPUs (AMD EPYC).", "single point in VASP (r²SCAN), 6 runs (87 to 88 atoms): 95 to 959 s each on 32 vCPUs (AMD EPYC, Intel Xeon).", "single points of a free atom or molecule in VASP, in several spin states (r²SCAN) (1 atoms): 37 s on 16 vCPUs (AMD EPYC).", "a leg of a r²SCAN trajectory in VASP, 13 runs (88 atoms): 3,729 to 5,141 s each on 32 vCPUs (AMD EPYC, Intel Xeon).", "single points in VASP (r²SCAN, r²SCAN+rVV10, PBEsol, RPBE), 2 runs (87 to 88 atoms): 158 to 159 s each on 32 vCPUs (AMD EPYC).", "single points of a free atom or molecule in VASP, in several spin states (r²SCAN, r²SCAN+rVV10, PBEsol, RPBE) (1 atoms): 45 s on 16 vCPUs (AMD EPYC).", "r²SCAN single point in VASP, with Bader's charges by critic2 (88 atoms): 111 s on 32 vCPUs (AMD EPYC).", "single points in VASP (r²SCAN, HSE06), 2 runs (87 to 88 atoms): 901 to 1,202 s each on 32 vCPUs (AMD EPYC).", "single points of a free atom or molecule in VASP, in several spin states (r²SCAN, HSE06) (1 atoms): 55 s on 16 vCPUs (AMD EPYC)."]}